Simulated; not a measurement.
{"formula": "Ba3Pb2(BO3)3Br", "space_group": "C222_1", "property": "second-order optical susceptibility", "method": {"name": "r²SCAN perturbation theory to third order, for the electrons at low frequency with the ions held", "program": "The DFT code, with our own scripts for the figures over directions", "known_error": "In our tests on 17 crystals with gaps over 1.5 eV in r²SCAN, a main entry was typically 15% from the one measured with infrared light and at worst 3 times it, in NaNO₂, and small entries were far rougher."}, "notes": ["The response has local fields but no excitons, and keeps r²SCAN's own gap, which is about 3.7 eV on its k-mesh, though a mesh can miss the band edges.", "d is half of χ⁽²⁾, in Voigt's notation with x, y and z along a, b and c. Symmetry, and Kleinman's at low frequency, gives the entries that aren't listed, and all change sign in the inverted crystal.", "A powder's d is Kurtz and Perry's root mean square over orientations, which ignores phase matching. The largest d is a size, without its sign.", "Miller's ratio is the powder's d over the cube of the mean linear susceptibility.", "The tests that give the known error had no compound of Pb.", "The values leave out spin–orbit coupling.", "The remaining notes are on the crystal's structure and ground state.", "The gap in r²SCAN is typically 20 to 30% too narrow, by our tests.", "With spin–orbit coupling a gap in r²SCAN is usually too narrow, so it needn't be nearer the real one than the gap without."], "structure": {"cell": {"a": 10.576, "b": 14.161, "c": 8.139}, "sites": [["Ba", "4a", 0.2399, 0, 0], ["Ba", "4b", 0, 0.3481, 0.25], ["Ba", "4b", 0, 0.6485, 0.25], ["Pb", "8c", 0.1521, 0.1185, 0.4157], ["B", "4a", 0.619, 0, 0], ["B", "8c", 0.2121, 0.2179, 0.0422], ["O", "4a", 0.489, 0, 0], ["O", "8c", 0.139, 0.1622, 0.1439], ["O", "8c", 0.1636, 0.3033, 0.9892], ["O", "8c", 0.169, 0.3103, 0.4937], ["O", "8c", 0.1823, 0.4937, 0.8503], ["Br", "4b", 0, 0.9126, 0.25]], "relaxed_in": "r²SCAN", "starting_structure": "a calculated one from the Materials Project"}, "values": {"powder_d_pm_per_V": 1.0, "largest_d_with_pump_and_harmonic_polarised_alike_pm_per_V": 1.37, "light_polarised_for_that_d": "at θ = 55° from z and φ = 45° from x", "d_pm_per_V": {"d14": 1.18}, "refractive_indices_for_light_polarised": {"along a": 1.915, "along b": 1.917, "along c": 1.925}, "miller_ratio_pm_per_V": 0.052}, "ground_state": {"method": "r²SCAN", "program": "dft", "energy_above_hull_meV_per_atom": 0, "magnetic_order": "none"}, "run_times": {"this_property": ["r²SCAN DFPT Raman tensors and χ⁽²⁾ with their ground state (36 atoms, 2×2×2 k-mesh, 3×3×3 k-mesh for the density and further k-points of its own for the field's response): 4.5 min on 16 vCPUs (Intel Xeon)."]}}